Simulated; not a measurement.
{"material": "amorphous Si₆₀Al₂₉Zn₁₁ oxide", "family": "silicate glasses and oxynitrides", "design": {"base": "Si", "second": "Al", "second_percent": 29, "third": "Zn", "third_percent": 11, "fourth": null, "fourth_percent": 0, "nitrogen": 0}, "nominal_atomic_percent": {"Al": 10.56, "O": 63.57, "Si": 21.86, "Zn": 4.01}, "method": "One cell of this glass, which learned potentials quenched from the melt and DFT then relaxed. One cell's values scatter about the glass's. Springs kept the hot anions from pairing. So fast a quench leaves more disorder than a real glass has, and the composition may really crystallise or unmix. VASP then calculated the cells in r²SCAN+rVV10 at one k-point, without spin. A cell counts as relaxed if no force is over 0.15 eV/Å. A learned potential proposes how the ions follow a strain or a field, and directions in which it slides are pinned. That can leave one cell's modulus a fifth too high. The moduli are Voigt's averages, an upper bound. Neighbours are counted within 1.32 times the cation's usual distance to its three nearest anions, and their means are over the cations. The mean bond length averages each kind of bond's median. The formation energy is from the elements' crystals and molecules, whose runs had their own cutoff and k-meshes, with no correction. The electrons' responses are plain r²SCAN's. The spectrum is of independent electrons on a finer mesh, with the empty bands raised by HSE06's shift. Tauc's line is fitted where α is 30,000 to 200,000 per cm, and no gap is given where it ends well below the cells' lowest transitions. The index is at 633 nm, from ε∞ in a finite field, with that spectrum's dispersion.", "check_against_measurements": {"summary": "Against measurements on dense films and bulk glasses of oxides and oxynitrides, this method's mean error, and its root-mean-square error in a change, were: density 1% low and 5% (45 cases); Young's modulus 18% low and 21% (29 cases); index 1% high and 3% (34 cases); dielectric constant κ 3% low and 37% (76 cases); Tauc gap 13% low and 23% (31 cases, and 1 with no value). Over amorphous materials of all sorts, they were 1% high and 2% for 50 bond lengths, and 1% high and 13% for 53 coordination numbers. No formation energy or thermal conductivity was compared.", "properties": {"density": {"bar": "met", "least_change_taken_as_resolved": "12%"}, "Young's modulus": {"bar": "missed, with an error in a change of 21% (23% among films), against a bar of 11% and 64% for predicting no change", "least_change_taken_as_resolved": "26%"}, "refractive index": {"bar": "missed, with an error in a change of 4.1% among films, against a bar of 3.5% and 19% for predicting no change", "least_change_taken_as_resolved": "7%"}, "dielectric constant κ": {"bar": "missed, with an error in a change of 37% (45% among films), against a bar of 15% and 90% for predicting no change", "least_change_taken_as_resolved": "57%"}, "Tauc gap": {"bar": "missed, with an error in a change of 23%, against a bar of 9% and 39% for predicting no change", "least_change_taken_as_resolved": "26%"}, "mean bond length": {"bar": "missed, with an error in a change of 2.7% among films, against a bar of 2% and 22% for predicting no change", "least_change_taken_as_resolved": "4%"}, "mean coordination number": {"bar": "missed, with an error in a change of 13% (15% among films), against a bar of 10% and 69% for predicting no change", "least_change_taken_as_resolved": "17%"}}}, "atoms_in_the_cell": {"Al": 10, "O": 63, "Si": 22, "Zn": 4}, "density_g_per_cm3": 2.704, "youngs_modulus_gpa": 69.935, "mean_coordination": 4.028, "mean_bond_length_angstrom": 1.705, "formation_energy_ev_per_atom": -2.874, "bulk_modulus_gpa": 40.257, "shear_modulus_gpa": 28.888, "failures": [], "structure_from_the_learned_potential": {"cubic_cell_side_angstrom": 11.01, "positions_angstrom": {"Al": [[5.941, 8.38, 2.406], [10.749, 8.147, 10.294], [7.211, 3.471, 3.501], [8.308, 1.482, 10.714], [0.017, 2.064, 4.953], [3.473, 7.174, 1.826], [0.178, 0.647, 10.171], [7.176, 0.409, 2.313], [3.163, 1.012, 4.951], [10.86, 2.64, 1.474]], "O": [[5.321, 2.985, 7.003], [1.571, 2.56, 1.317], [3.33, 1.695, 8.048], [0.018, 4.48, 9.895], [5.245, 6.739, 1.977], [7.487, 9.686, 8.297], [3.546, 2.43, 4.069], [7.791, 7.716, 6.346], [10.018, 5.249, 6.1], [6.115, 8.146, 4.188], [1.36, 6.095, 5.559], [9.727, 9.853, 6.696], [1.734, 6.206, 8.808], [10.672, 1.649, 2.978], [3.357, 0.527, 1.95], [7.457, 1.903, 2.929], [8.032, 9.664, 4.717], [5.831, 3.689, 4.475], [4.457, 0.627, 6.073], [7.55, 4.37, 6.531], [6.627, 7.22, 8.789], [7.33, 2.813, 0.111], [3.848, 7.459, 8.973], [9.707, 9.297, 0.133], [3.308, 1.553, 10.632], [2.615, 3.856, 9.436], [2.997, 6.564, 0.308], [3.291, 7.552, 5.707], [7.377, 8.61, 1.457], [0.776, 3.649, 4.753], [8.514, 5.099, 10.533], [4.129, 8.859, 2.009], [9.998, 1.633, 0.207], [3.529, 10.291, 4.205], [9.747, 2.662, 6.089], [5.177, 5.569, 7.393], [3.625, 5.025, 4.734], [10.488, 6.694, 0.225], [1.041, 4.203, 7.368], [1.423, 0.945, 5.283], [9.744, 0.509, 4.757], [7.586, 0.035, 0.561], [7.708, 0.56, 6.527], [5.423, 8.349, 7.104], [5.822, 0.744, 8.338], [1.505, 8.383, 10.162], [1.021, 1.853, 9.258], [1.198, 0.119, 0.487], [8.699, 4.083, 4.198], [10.152, 4.33, 1.444], [0.371, 9.963, 3.432], [5.878, 5.032, 0.088], [7.133, 4.84, 2.333], [10.872, 10.45, 8.992], [10.305, 7.99, 8.576], [5.759, 10.463, 2.687], [1.088, 9.103, 6.898], [8.362, 1.044, 9.061], [8.596, 7.154, 3.808], [8.938, 10.535, 2.413], [6.728, 4.058, 8.896], [2.536, 6.883, 3.218], [4.508, 4.291, 2.33]], "Si": [[6.202, 4.256, 7.41], [10.279, 0.062, 3.231], [4.106, 10.36, 2.679], [5.127, 7.008, 8.118], [7.04, 8.309, 7.641], [4.765, 1.514, 7.371], [7.355, 0.303, 8.103], [2.768, 6.371, 4.706], [8.767, 10.669, 5.734], [5.695, 5.181, 1.674], [2.567, 2.217, 9.356], [0.532, 4.709, 5.917], [7.143, 4.242, 10.429], [2.52, 7.188, 9.937], [4.339, 3.8, 3.921], [8.477, 9.67, 1.001], [7.702, 8.051, 4.737], [10.749, 9.358, 7.856], [8.961, 4.038, 5.816], [1.287, 4.598, 8.904], [10.059, 5.182, 11.01], [2.323, 1.2, 0.877]], "Zn": [[8.987, 5.555, 2.887], [4.596, 8.948, 5.367], [1.834, 7.361, 7.114], [1.062, 10.006, 5.197]]}}, "structure_relaxed_by_dft": {"cubic_cell_side_angstrom": 10.983, "positions_angstrom": {"Al": [[5.928, 8.33, 2.362], [10.758, 8.165, 10.314], [7.157, 3.457, 3.504], [8.329, 1.46, 10.655], [10.944, 2.039, 4.945], [3.442, 7.145, 1.804], [0.287, 0.754, 10.112], [7.129, 0.401, 2.279], [3.107, 0.945, 4.949], [10.823, 2.658, 1.482]], "O": [[5.381, 2.842, 6.925], [1.567, 2.602, 1.439], [3.396, 1.778, 8.155], [0.023, 4.529, 9.874], [5.21, 6.691, 1.946], [7.5, 9.58, 8.265], [3.549, 2.348, 4.073], [7.797, 7.618, 6.303], [9.964, 5.223, 6.11], [6.092, 8.069, 4.148], [1.298, 6.104, 5.514], [9.741, 9.84, 6.651], [1.664, 6.283, 8.778], [10.584, 1.648, 2.95], [3.409, 0.555, 1.962], [7.346, 1.876, 2.953], [8.013, 9.58, 4.699], [5.781, 3.737, 4.472], [4.305, 0.507, 6.151], [7.519, 4.367, 6.529], [6.624, 7.101, 8.742], [7.371, 2.794, 0.115], [3.858, 7.403, 8.957], [9.727, 9.362, 0.121], [3.421, 1.829, 10.749], [2.693, 4.042, 9.401], [2.952, 6.516, 0.297], [3.306, 7.467, 5.705], [7.358, 8.557, 1.388], [0.721, 3.625, 4.749], [8.469, 5.091, 10.441], [4.106, 8.82, 1.959], [10.019, 1.638, 0.18], [3.509, 10.224, 4.176], [9.689, 2.622, 6.11], [5.124, 5.473, 7.357], [3.495, 4.933, 4.698], [10.405, 6.715, 0.24], [1.058, 4.236, 7.35], [1.361, 0.907, 5.244], [9.668, 0.51, 4.723], [7.558, 0.041, 0.529], [7.637, 0.495, 6.496], [5.432, 8.267, 7.07], [5.783, 0.619, 8.338], [1.537, 8.42, 10.188], [1.121, 2.072, 9.363], [1.35, 0.205, 0.403], [8.659, 4.04, 4.196], [10.09, 4.334, 1.423], [0.308, 9.913, 3.373], [5.834, 4.972, 0.065], [7.091, 4.792, 2.307], [10.961, 10.617, 8.859], [10.321, 8.098, 8.601], [5.756, 10.372, 2.672], [1.131, 9.108, 6.864], [8.339, 0.991, 9.014], [8.575, 7.096, 3.741], [8.856, 10.507, 2.401], [6.655, 3.946, 8.873], [2.512, 6.881, 3.205], [4.46, 4.229, 2.311]], "Si": [[6.161, 4.168, 7.371], [10.203, 0.064, 3.203], [4.098, 10.31, 2.654], [5.111, 6.92, 8.079], [7.05, 8.202, 7.607], [4.745, 1.431, 7.387], [7.324, 0.225, 8.081], [2.726, 6.33, 4.683], [8.725, 10.61, 5.705], [5.646, 5.127, 1.653], [2.682, 2.405, 9.432], [0.508, 4.705, 5.902], [7.109, 4.199, 10.378], [2.519, 7.199, 9.912], [4.288, 3.748, 3.907], [8.448, 9.645, 0.967], [7.679, 7.97, 4.696], [10.784, 9.431, 7.83], [8.917, 4.006, 5.819], [1.289, 4.652, 8.881], [9.998, 5.199, 10.966], [2.394, 1.313, 0.929]], "Zn": [[8.97, 5.49, 2.848], [4.581, 8.893, 5.355], [1.803, 7.348, 7.076], [1.003, 9.93, 5.135]]}}, "run_times": ["melt and quench on the learned potential PET-MAD-S 1.6 (with VASP's single points, to correct its pressure), 6 runs (96 to 104 atoms): 3,369 to 7,773 s each on 4 vCPUs (AMD EPYC, Intel Xeon).", "r²SCAN+rVV10 relaxation in VASP, 6 runs (96 to 104 atoms): 525 to 1,371 s each on 16 vCPUs (AMD EPYC, Intel Xeon).", "r²SCAN response to a field in VASP, 4 runs (96 to 104 atoms): 1,033 to 1,307 s each on 16 vCPUs (AMD EPYC).", "r²SCAN response to a field in VASP (again, by damped steps, as the Born charges had missed their sum rule), 3 runs (96 to 104 atoms): 1,748 to 2,086 s each on 16 vCPUs (AMD EPYC).", "r²SCAN+rVV10 force constants in VASP, 4 runs (96 to 104 atoms): 772 to 1,143 s each on 16 vCPUs (AMD EPYC).", "r²SCAN+rVV10 elastic constants in VASP, 6 runs (96 to 104 atoms): 1,312 to 1,865 s each on 16 vCPUs (AMD EPYC, Intel Xeon).", "HSE06 levels in VASP, 4 runs (96 to 104 atoms): 100 to 206 s each on 16 vCPUs (AMD EPYC, Intel Xeon).", "r²SCAN optical spectrum in VASP, 4 runs (96 to 104 atoms): 429 to 729 s each on 16 vCPUs (AMD EPYC)."]}